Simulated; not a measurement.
{"formula": "AgNb13O33", "space_group": "C2", "property": "spin–orbit splittings at the band edges", "method": {"name": "r²SCAN with spin–orbit coupling", "program": "dft", "known_error": "In our tests on 11 semiconductors with no atom heavier than tellurium, r²SCAN's split-off energies were typically 5% under the measured ones (in Carrier and Wei, arXiv:cond-mat/0403409), while its gaps are usually too narrow, and its spin splittings have had only one test against measurement (Sakano et al., arXiv:1205.3005)."}, "notes": ["The bands, and so the gap, were made self-consistent with spin–orbit coupling, with no atom moved.", "Coordinates of k are in the reciprocal axes of the conventional cell.", "The remaining notes are on the crystal's structure and ground state.", "r²SCAN puts Cu's and Ag's filled d levels too high, so such a compound's gap is typically 0.8 to 1.5 eV too narrow, and can close."], "values": {"r²SCAN_gap_without_the_coupling_eV": 2.04, "r²SCAN_gap_with_the_coupling_eV": 2.01, "valence_top_at": "near k = (0.11, 0.22, 0)", "conduction_bottom_at": "Γ", "valence_spin_splitting_meV": 0, "conduction_spin_splitting_meV": 0, "conduction_spin_splitting_coefficient_α_eV_Å": "under 0.05"}, "structure": {"cell": {"a": 22.446, "b": 3.823, "c": 15.457, "beta": 91.89}, "sites": [["Ag", "2a", 0, 0.0021, 0], ["Nb", "2b", 0, 0.4681, 0.5], ["Nb", "4c", 0.0703, 0.5289, 0.7284], ["Nb", "4c", 0.0864, 0.5014, 0.1761], ["Nb", "4c", 0.1359, 0.5024, 0.9678], ["Nb", "4c", 0.1555, 0.5032, 0.405], ["Nb", "4c", 0.2076, 0.002, 0.1253], ["Nb", "4c", 0.2248, 0.502, 0.6374], ["O", "2b", 0, 0.9967, 0.5], ["O", "4c", 0.0114, 0.5024, 0.2098], ["O", "4c", 0.0348, 0.5093, 0.6195], ["O", "4c", 0.067, 0.5019, 0.0438], ["O", "4c", 0.0711, 0.0081, 0.7458], ["O", "4c", 0.0822, 0.501, 0.4515], ["O", "4c", 0.1, 0.5046, 0.865], ["O", "4c", 0.1092, 0.0018, 0.1624], ["O", "4c", 0.1283, 0.5023, 0.2866], ["O", "4c", 0.1521, 0.0022, 0.9965], ["O", "4c", 0.1536, 0.5036, 0.6943], ["O", "4c", 0.1793, 0.0026, 0.3998], ["O", "4c", 0.1811, 0.502, 0.1108], ["O", "4c", 0.1956, 0.5024, 0.5261], ["O", "4c", 0.2224, 0.502, 0.9309], ["O", "4c", 0.2323, 0.0022, 0.2354], ["O", "4c", 0.2492, 0.0023, 0.6377]], "relaxed_in": "r²SCAN", "starting_structure": "a guess, made by putting other elements into another crystal's structure, and relaxing or resizing it with learned potentials"}, "ground_state": {"method": "r²SCAN", "program": "dft", "energy_above_hull_meV_per_atom": 0, "magnetic_order": "none"}, "notes_on_the_results": {"notes": ["Without the coupling, neither edge is a threefold level that lies clear of the other bands, so no split-off energy is given.", "Spins at the valence edge: the band's two branches lie within 1 meV of each other. The edge is a valley away from the k-points at which time reversal makes them meet, so it has no linear coefficient.", "Spins at the conduction edge: the band's two branches lie within 1 meV of each other. Near Γ they have no splitting that is linear in k, or one with a coefficient under 0.05 eV Å. The fit gives about 0.006, which is too small to be resolved here."]}, "run_times": {"this_property": ["r²SCAN+SOC single point with band energies (47 atoms, 20 k-points, with a search for the band edges over many further k-points): 4.9 min on 16 vCPUs (AMD EPYC)."]}}